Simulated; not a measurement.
{"formula": "Mn3Cr2Sn(PO4)6", "space_group": "P1", "property": "effective masses", "method": {"name": "r²SCAN+U without spin–orbit coupling or phonons, as the bare bands' conductivity masses, averaged over each edge's carriers at 300 K", "program": "The DFT code and BoltzTraP2 26.3.1"}, "notes": ["A carrier's mass is the harmonic mean over directions.", "The distance to the next band is the least at one k-point, among the states within 0.1 eV of the edge.", "Spin–orbit coupling on its heavy atoms can change the masses markedly.", "The moments are held in their order, which a real crystal may have lost at 300 K. Another order, even of nearly the same energy, can halve or double a heavy mass.", "Values are capped at 50 mₑ. A heavier mass is only rough, and the interpolation's noise can make it far too light.", "These masses can depend strongly on the U, and with the same U two codes differed by a quarter in one of our tests. Real carriers in such a crystal may hop as small polarons, which are left out.", "The remaining notes are on the crystal's structure and ground state.", "In our tests on oxides, the gap in r²SCAN with a U missed measured ones by 0.5 eV on average, and was about as often too wide as too narrow.", "r²SCAN+U can choose the wrong magnetic order, or give one to a crystal that really has none.", "With a U, an order of the d orbitals can distort a crystal far more than it really does."], "caution": "Some of these results are doubtful; see the notes after them.", "values": {"electron_mass_mₑ": 6.8, "electron_masses_by_direction_mₑ": {"at 5° from [01−1]": 3.9, "at 5° from a": 5.6, "at 2° from [1−1−1]": "over 50"}, "electron_density_of_states_mass_mₑ": 4.7, "effective_density_of_conduction_states_at_300_K_per_cm3": 2.5e+20, "distance_to_the_next_conduction_band_of_its_spin_eV": 0.26, "hole_mass_mₑ": 21, "hole_masses_by_direction_mₑ": {"at 10° from a": 14, "at 10° from [01−1]": 18, "at 3° from [1−1−1]": "over 50"}, "hole_density_of_states_mass_mₑ": 11, "effective_density_of_valence_states_at_300_K_per_cm3": 9.1e+20, "distance_to_the_next_valence_band_of_its_spin_eV": 0.05}, "structure": {"cell": {"a": 8.224, "b": 8.376, "c": 8.462, "alpha": 61.5, "beta": 62.61, "gamma": 62.3}, "sites": [["Mn", "1a", 0, 0, 0], ["Mn", "1a", 0.1944, 0.2105, 0.2074], ["Mn", "1a", 0.4851, 0.501, 0.4965], ["Cr", "1a", 0.3408, 0.3563, 0.353], ["Cr", "1a", 0.8428, 0.8612, 0.859], ["Sn", "1a", 0.6904, 0.7136, 0.7099], ["P", "1a", 0.0911, 0.8035, 0.4041], ["P", "1a", 0.2862, 0.598, 0.9097], ["P", "1a", 0.3925, 0.1097, 0.7918], ["P", "1a", 0.5844, 0.9063, 0.3002], ["P", "1a", 0.7923, 0.4026, 0.1012], ["P", "1a", 0.889, 0.3078, 0.6008], ["O", "1a", 0.0129, 0.8264, 0.2644], ["O", "1a", 0.0857, 0.752, 0.9198], ["O", "1a", 0.0942, 0.2962, 0.4587], ["O", "1a", 0.1575, 0.9667, 0.3548], ["O", "1a", 0.2509, 0.6007, 0.4242], ["O", "1a", 0.2554, 0.0313, 0.8046], ["O", "1a", 0.2694, 0.4433, 0.1137], ["O", "1a", 0.3423, 0.1729, 0.9506], ["O", "1a", 0.3442, 0.5244, 0.7566], ["O", "1a", 0.4193, 0.2664, 0.5883], ["O", "1a", 0.4264, 0.1095, 0.2859], ["O", "1a", 0.4401, 0.6694, 0.8866], ["O", "1a", 0.5082, 0.7484, 0.3577], ["O", "1a", 0.587, 0.4208, 0.2452], ["O", "1a", 0.6024, 0.9544, 0.7814], ["O", "1a", 0.6526, 0.8772, 0.4558], ["O", "1a", 0.7337, 0.9193, 0.1032], ["O", "1a", 0.7369, 0.3631, 0.5152], ["O", "1a", 0.7802, 0.6124, 0.9483], ["O", "1a", 0.8379, 0.2598, 0.0183], ["O", "1a", 0.8429, 0.4625, 0.6764], ["O", "1a", 0.8951, 0.1076, 0.7524], ["O", "1a", 0.9409, 0.7882, 0.6094], ["O", "1a", 0.9481, 0.3614, 0.1777]], "relaxed_in": "r²SCAN+U (U = 1.7 eV on Mn and 1 eV on Cr)", "starting_structure": "a calculated one from the Alexandria database"}, "ground_state": {"method": "r²SCAN+U", "program": "dft", "energy_above_hull_meV_per_atom": 95, "magnetic_order": "antiferromagnetic"}, "notes_on_the_results": {"notes": ["Electrons: 3.89 mₑ at 5° from [01−1], 5.60 at 5° from a and 200 at 2° from [1−1−1], with a harmonic mean of 6.81. Their density-of-states mass, with all bands and valleys, is 4.67 mₑ. At the edge's own wavevector, the next band of its spin lies 0.39 eV higher. Among the states within 0.1 eV of the edge, that vertical distance falls to about 0.26 eV.", "Holes: 13.7 mₑ at 10° from a, 18.5 at 10° from [01−1] and 73 at 3° from [1−1−1], with a harmonic mean of 21.3. Their density-of-states mass, with all bands and valleys, is 11.0 mₑ. At the edge's own wavevector, the next band of its spin lies 0.34 eV lower. Among the states within 0.1 eV of the edge, that vertical distance falls to about 0.05 eV.", "The gap of these bands, 0.28 eV, is well under HSE06's, 1.42, but HSE06 can overstate the gaps of such compounds, so either may be the nearer.", "The real crystal may be a metal, without these band edges.", "The magnetic cell is twice as large as the crystal's primitive cell. That folds the bands, so the next band can be the same one, brought from another wavevector.", "The remaining notes are on the crystal's structure and ground state.", "The crystal's relaxation began in space group R3 with 36 atoms in the primitive cell, and didn't keep that symmetry."], "on_the_method": {"known_error": "We have no test on magnets or on bands as narrow as its electrons' and holes', whose masses depend strongly on the functional and the U, and whose real carriers often hop as small polarons."}}, "run_times": {"this_property": ["r²SCAN+U single point with band energies, 6 runs (72 atoms, 105 k-points, spin-polarised): from 6.2 min (bands at 36 k-points) to 20 min (bands at 244 k-points) on 16 vCPUs (AMD EPYC), summing to 84 min.", "BoltzTraP2, band interpolation and Boltzmann transport (72 atoms, 8 bands, 240 irreducible k-points): 3 s on 4 vCPUs (Intel Xeon).", "Together these used 22 vCPU-hours."]}}